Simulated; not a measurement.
{"formula": "LiBO2", "space_group": "P2_1/c", "property": "relaxed structure and ground state", "method": {"name": "revPBE", "program": "dft", "in_general": "The crystal is relaxed with density functional theory in a plane-wave PAW code, using revPBE, a GGA functional, with spin. DFT starts from a learned potential's guess (PET-MAD or PET-OMat) where that lies near the starting structure, and from the starting structure too where the guess goes far. A few collinear magnetic orders are tried wherever a moment survives, and the relaxation keeps the starting symmetry unless such an order lowers it. All this is at 0 K, for perfectly ordered crystals, without zero-point energy, spin–orbit coupling, a Hubbard U or long-range dispersion forces."}, "values": {"volume_Å3_per_atom": 10.36, "density_g_per_cm3": 1.99, "formation_energy_eV_per_atom": -2.277, "band_gap_eV": 5.29, "least_direct_gap_eV": 5.29, "magnetic_order": "none"}, "structure": {"cell": {"a": 5.707, "b": 4.421, "c": 6.933, "beta": 108.56}, "sites": [["Li", "4e", 0.0581, 0.2179, 0.1421], ["B", "4e", 0.373, 0.6833, 0.2192], ["O", "4e", 0.1384, 0.7213, 0.6622], ["O", "4e", 0.4133, 0.1353, 0.7307]], "relaxed_in": "revPBE", "starting_structure": "a measured one from the Crystallography Open Database", "before_relaxation": {"space_group": "P2_1/c", "cell": {"a": 5.838, "b": 4.348, "c": 6.449, "beta": 115.12}, "sites": [["Li", "4e", 0.0678, 0.2131, 0.1563], ["B", "4e", 0.3767, 0.6735, 0.228], ["O", "4e", 0.1452, 0.7259, 0.6831], ["O", "4e", 0.4154, 0.145, 0.7408]]}}, "measured": ["Measured at an unlisted temperature: a = 5.838 Å, b = 4.348 Å, c = 6.449 Å and β = 115.12° (Zachariasen, Acta Crystallographica 17, 749, 1964; COD 2310701). The relaxed volume is 11.9% larger. In the measured cell, the relaxed fractional coordinates put every atom within 0.13 Å of its measured place."], "notes_on_the_results": {"notes": ["Relaxed LiBO₂: space group P2_1/c, 16 atoms in the primitive cell, 10.36 Å³ per atom, 1.99 g/cm³", "Neighbours: Li has 5 O (4 at 1.99 to 2.05 and 1 at 2.52 Å). B has 3 O (1 at 1.34, 1 at 1.41 and 1 at 1.43 Å). O1 has 1 B at 1.34 Å and 4 Li (3 at 1.99 to 2.05 and 1 at 2.52 Å). O2 has 2 B at 1.41 and 1.43 Å (134° apart) and 1 Li at 2.03 Å. The shortest Li–B distance is 2.67 Å and Li–Li 2.68 Å.", "Formation energy: −2.277 eV per atom, from bcc Li (space group Im-3m), α-rhombohedral B (space group R-3m) and O₂ molecules.", "Magnetism: no moments survive from a start with parallel spins.", "Band gap (revPBE): 5.29 eV, direct, at Γ."]}, "run_times": {"this_calculation": ["revPBE single point, 2 runs (16 atoms): 6 s (72 k-points, spin-polarised) and 10 s (240 k-points) on 4 vCPUs.", "revPBE relaxation, 2 runs (16 atoms): 6 s (60 k-points, 3 steps) and 13 s (72 k-points, 10 steps) on 4 vCPUs (Intel Xeon).", "revPBE single point with band energies, 2 runs (16 atoms, 60 k-points): 5 s (bands at 5 k-points) and 13 s (bands at 129 k-points) on 4 vCPUs (Intel Xeon).", "Together these used 3.5 vCPU-minutes."]}}